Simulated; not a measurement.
{"formula": "Mn2Zn3Ga", "space_group": "C2/m", "property": "altermagnetism and spin splitting", "method": {"name": "r²SCAN", "program": "dft", "known_error": "Its classing of a given order agreed with a second analysis for all 137 antiferromagnets in our tests, so it is as sure as the calculated order and structure."}, "notes": ["The remaining notes are on the crystal's structure and ground state.", "A non-collinear magnetic order, of which none was calculated, may be lower.", "r²SCAN can give a metal moments that are too large, or that the real one lacks, and can choose the wrong order.", "r²SCAN's large moments on Mn made several metals' volumes over 5% too large in our tests."], "caution": "The crystal's structure or ground state is in some doubt; see the notes after the results.", "structure": {"cell": {"a": 9.185, "b": 4.268, "c": 9.184, "beta": 106.13}, "sites": [["Mn", "4i", 0.1245, 0, 0.126], ["Mn", "4i", 0.3742, 0, 0.3761], ["Zn", "4i", 0.0811, 0, 0.4164], ["Zn", "4i", 0.1663, 0, 0.8378], ["Zn", "4i", 0.4156, 0, 0.0825], ["Ga", "4i", 0.3344, 0, 0.6691]], "relaxed_in": "r²SCAN", "starting_structure": "a calculated one from the Alexandria database"}, "values": {"is_altermagnet": false, "largest_spin_moment_within_a_sphere_μB": 3.79}, "ground_state": {"method": "r²SCAN", "program": "dft", "energy_above_hull_meV_per_atom": 40, "magnetic_order": "antiferromagnetic"}, "notes_on_the_results": {"notes": ["In the calculated order, spins are parallel out to 2.77 Å, and opposed in half of the Mn2–Mn2 pairs at 4.22 Å and in half of the Mn1–Mn2 pairs at 4.25 Å. An element's sites are numbered as they come in the structure. The real crystal's pattern can be another.", "It isn't an altermagnet, since a translation takes one spin's atoms to the other's, which makes the two spins' bands the same at every k-point. None of the orders that were searched is one.", "The remaining notes are on the crystal's structure and ground state.", "In its magnetic order, a distortion strains the crystal by up to 0.6% and shifts atoms by up to 0.01 Å, which is averaged out in the structure that is given."]}}